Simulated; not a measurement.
{"formula": "Y3BiSe6", "space_group": "P2_1/m", "property": "point defect", "of": {"defect": "Se vacancy", "site": ["Se", "2e", 0.3841, 0.25, 0.5297]}, "method": {"name": "r²SCAN+rVV10 supercell at one k-point, searched from several starting structures in PBEsol, corrected for its size, and set against HSE06's band edges", "program": "VASP 6.6.1, with our DFT code for the band edges and the permittivity, and pydefect 0.10.1 for the correction", "known_error": "Seven anion vacancies' levels were 0.6 eV from measured ones on average; formation energies were 0.5 eV off for Schottky and Frenkel pairs, nearly all in halides, and a like calculation of neutral oxygen vacancies was 0.8 eV off."}, "notes": ["The remaining notes are on the crystal's structure and ground state.", "Without spin–orbit coupling, the gap in r²SCAN+rVV10 of a compound of Pb, Bi or Po can be far wider than the real one, as it is in PbTe and Bi₂Te₃.", "With spin–orbit coupling a gap in r²SCAN+rVV10 is usually too narrow, so it needn't be nearer the real one than the gap without."], "caution": "Some of these results are doubtful; see the notes after them.", "structure": {"cell": {"a": 11.653, "b": 4.136, "c": 11.834, "beta": 109.4}, "sites": [["Y", "2e", 0.0693, 0.25, 0.1656], ["Y", "2e", 0.3404, 0.25, 0.9199], ["Y", "2e", 0.8298, 0.25, 0.505], ["Bi", "2e", 0.478, 0.25, 0.3141], ["Se", "2e", 0.0141, 0.25, 0.3814], ["Se", "2e", 0.1053, 0.25, 0.9371], ["Se", "2e", 0.3841, 0.25, 0.5297], ["Se", "2e", 0.5808, 0.25, 0.9068], ["Se", "2e", 0.6983, 0.25, 0.2542], ["Se", "2e", 0.764, 0.25, 0.7217]], "relaxed_in": "r²SCAN+rVV10", "starting_structure": "a calculated one from the Alexandria database"}, "values": {"host_band_gap_eV": 2.15, "stable_charges": [2, 0], "further_charges_may_be_stable": true, "transition_levels": [{"charges": "+2/0", "above_valence_band_eV": 1.08, "below_conduction_band_eV": 1.07}], "formation_energy_with_fermi_level_at_valence_band_top_eV": {"+2": -0.86, "0": 1.29}, "formation_energy_with_fermi_level_in_mid_gap_eV": 1.29, "growth_for_these_energies": {"favours_the_defect": "most", "chemical_potentials_from_elements_at_0_K_eV": {"Se": -0.73}, "in_equilibrium_with": ["the phases into which the crystal would decompose, in its place", "elemental Bi", "solid Bi₂Se₃ from the Materials Project"]}, "opposite_growth": {"chemical_potentials_from_elements_at_0_K_eV": {"Se": -0.23}, "in_equilibrium_with": ["the phases into which the crystal would decompose, in its place", "solid Y₂Se₃ from the Materials Project", "solid Y₈Se₁₅ (structure by analogy)"], "adds_to_formation_energy_eV": 0.5}}, "ground_state": {"method": "r²SCAN+rVV10", "program": "our DFT code", "energy_above_hull_meV_per_atom": 29, "magnetic_order": "none"}, "notes_on_the_results": {"notes": ["Charges from +2 to −4 were calculated, in a supercell of 60 atoms whose images lie 11.7 Å apart. There, at one mean-value k-point, away from Γ, VASP relaxed 22 defect structures with PBEsol, and then, with r²SCAN+rVV10, the best at each charge that the defect held. A relaxation stops, often at its first step in the second functional, once it is predicted to gain under 4 meV more in the first or 8 meV in the second, and that gain is counted. One that runs out of steps may have up to 50 meV left. The size correction (after Kumagai and Oba) uses a static permittivity taken as 19 to 80 by axis. In our DFT code's perturbation theory with r²SCAN a polar vibration is too near zero in frequency to fix the permittivity, and that vibration is taken as real and very soft. Of three sites it is on the one that is lowest at a charge of +2, by 0.54 and 0.98 eV in PBEsol. Its other charges were started only there, and on another site its levels may differ. Of the six sites that Se has, only three were calculated.", "Aligned by the mean electrostatic potential, HSE06's valence-band top lies 0.25 eV below r²SCAN+rVV10's, and its conduction-band bottom 0.13 eV above r²SCAN+rVV10's, whose gap is 1.78 eV with the supercell's settings. These values leave out spin–orbit coupling, which narrows the ground state's gap by 0.60 eV. Unless it is said below, a deep level stays put while those edges move, so its depth changes by that edge's shift.", "The level (+2/0) takes more than one electron at once (negative U), and there the charge +1 lies 0.23 eV higher with its electron self-trapped (and its self-interaction taken out).", "At a charge of +2, its 3 nearest Bi (at first 2.88 to 3.09 Å away) move about 0.4 Å outwards, and its 2 nearest Y (at first 3.16 Å away) move about 0.2 Å outwards. At a charge of 0, its 3 nearest Bi (at first 2.88 to 3.09 Å away) move by up to 0.4 Å outwards and 0.3 Å inwards, and its 2 nearest Y (at first 3.16 Å away) move about 0.15 Å outwards. At a charge of −4, one Bi atom nearby moves 2.4 Å, into the empty site, and then has 2 Bi at 3.00 Å, 4 Se at 3.25 to 3.63 Å and 2 Y at 3.33 Å.", "At a charge of −2 it or the atoms near it can rearrange, but the best such structure that was found misses being stable by 0.22 eV where it comes nearest: one Bi atom nearby moves 2.0 Å towards the site, and then has 4 Se at 2.84 to 3.40 Å and 2 Bi at 3.14 Å.", "These energies put the crystal 29 meV per atom above its competing phases of other formulas, which is within the functional's error, so it is taken as level with them, which narrows the chemical potentials' range or fixes them.", "The following capture's numbers are only for information, and aren't settled, since one of its two states is never stable. At a charge of +1 the defect can capture a hole from the valence-band top, which frees 1.31 eV. The atoms then move, by 10.7 amu^½ Å in mass-weighted distance, and give 0.91 eV to phonons, so the emission peaks at 0.39 eV. Of that relaxation, 0.17 eV is the correction for the cell's size, mostly for the ions' polarisation beyond it. The motion and its forces are only those within the cell. By the forces that set off that motion, the phonons' mean energy is 9 meV, and so the Huang–Rhys factor is 98. That makes the band 0.22 eV wide at half its height in the cold, and 0.51 eV at 300 K. The two states' parabolas cross 0.04 eV up, which is the classical barrier to capture without light. Any error in HSE06's gap passes into these energies. This capture is at the level (+2/+1), 1.31 eV above the valence-band top and 0.84 eV below the conduction-band bottom. That isn't among the levels above, since the state at a charge of +1 misses being stable by 0.23 eV where it comes nearest. In that state the electron traps itself. 55% of its orbital is on one Bi. The Bi's 6 bonds to Se, of 2.89 to 3.33 Å, change by between −0.24 and +0.61 Å. The Bi moves 0.68 Å relative to those neighbours.", "At a charge of −4 the defect has more electrons than its kind usually holds. The extra electrons may be trapped on the host's atoms beside it, and no run shows whether they would be lower if trapped far away. Not every starting structure settled in the search for a distortion that traps an electron at a charge of +2, so a lower state at a charge of +1 may have been missed.", "A charge more negative than −2 would be unusual for this defect, and isn't counted. Whether a charge more negative than 0 is stable isn't known, since that turns on an energy that this method can't give.", "These numbers aren't settled, and are only for information. With the Fermi level at the valence-band top, the formation energy came out at 2.94 eV at a charge of −1, 4.32 eV at −2, 5.53 eV at −3 and 6.89 eV at −4. Counted from the valence-band top, the runs put the level (0/−4) at 1.40 eV.", "With the Fermi level at the valence-band top, the formation energy is 0.45 eV at a charge of +1. By these runs that charge is never stable.", "With the Fermi level less than 0.43 eV above the valence-band top its energy is below zero, so it would form until it had pushed the Fermi level back.", "At a charge of −4 it has in effect become Bi on Se's site beside a vacancy of Bi. No barrier to that change was calculated, so a plain vacancy may persist, with other levels. Only the nearest neighbours are listed, so longer bonds may be left out.", "The remaining notes are on the crystal's structure and ground state.", "The ground state's band edges weren't searched for again with spin–orbit coupling, so its gap with that may be too wide."]}, "run_times": {"this_property": ["Our DFT code, r²SCAN single point (20 atoms, 18 k-points): 16 s on 4 vCPUs (AMD EPYC).", "Our DFT code, r²SCAN single point (20 atoms, 84 k-points): 18 s on 16 vCPUs (AMD EPYC).", "Our DFT code, r²SCAN single point with band energies, 3 runs (20 atoms): from 8 s (48 k-points, bands at 4 k-points) to 22 s (18 k-points, bands at 66 k-points) on 16 vCPUs (AMD EPYC), summing to 42 s.", "Our DFT code, HSE06 single point with band energies (20 atoms, 18 k-points, bands at 4 k-points): 5.6 min on 16 vCPUs (AMD EPYC).", "Our DFT code, r²SCAN DFPT Γ-point phonons, permittivity and Born charges with their ground state (20 atoms, 36 k-points, further k-points of its own for the field's response): 2.8 min on 16 vCPUs (AMD EPYC).", "Our DFT code, r²SCAN DFPT Γ-point phonons with their ground state (20 atoms, 120 k-points): 2.3 min on 16 vCPUs (AMD EPYC).", "pydefect, finite-size charge corrections, 29 runs: 2 to 8 s each on 4 vCPUs, summing to 1.7 min.", "Its runs, timed or not, include those on the perfect crystal, and any on an element, but not those behind its hull of competing phases."]}}